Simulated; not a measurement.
{"material": "amorphous HfSnO₄ on GaN", "family": "amorphous insulators on GaN and silicon carbide", "design": {"channel": "GaN", "host": "Hf", "guest": "Sn", "share": 0.5, "nitrogen": 0}, "what": "one cell of amorphous HfSnO₄", "formula": "Hf17Sn17O68", "method": "Quenched from the melt with the learned potential PET-MAD, which also gave the vibrations, and relaxed with its cell in r²SCAN (our DFT code). The gap with vibrations is from one snapshot, so its difference from the gap at rest is noisy. A gap is at Γ. It passes over one filled level for every 20 anions, and up to as many empty ones that are spread over fewer than ten atoms. The optical permittivity is from r²SCAN in VASP.", "check_against_measurements": {"summary": "Barriers for holes were compared with 18 photoemission values from three groups, mostly of simple oxides on GaN. A change of insulator within one group's values was 0.63 eV off, against 1.03 eV for predicting no change, but among the metal oxides alone it was hardly better than predicting no change. Barriers for electrons failed the same check (1.6 eV off, no better than no change), and oxynitrides, the interface's own dipole and the other properties are unchecked.", "properties": {"barrier for holes": {"bar": "missed, with an error in a change of 0.63 eV, where 0.5 was allowed and predicting no change gives 1.03", "least_change_taken_as_resolved": "0.65 eV"}}, "failed": {"barrier for electrons": "an error in a change of 1.63 eV, against a bar of 0.50 and 1.60 for predicting no change"}}, "known_limit": "Against 12 measured cases on GaN and SiC, ten of this method's conduction edges were within about 0.8 eV, as often high as low. MgO's was about 3 eV too low, and that of an oxide of Al and Ti 1.5 eV too high. So a change in the barrier for electrons between insulators was no better than predicting none.", "caveats": ["By our own rule, a cell is partly crystallised if its cations' strongest Bragg peak is over half a perfect crystal's. Glassy ones have 0.15 to 0.4 of it, and some lie between.", "The hybrid's gaps of these glasses can miss those of real films by about 2 eV either way. Silica's is 9.9 eV against a measured 8.9 (Afanas'ev and Stesmans, 2000), and MgO's barriers on GaN are 2.3 eV for holes and 0.1 for electrons, against a measured 1.2 and 2.8 (Supardan and colleagues, 2019)."], "quench_ps": 13.8, "partly_crystallised": false, "density_g_cm3": 7.716, "optical_permittivity_zz": 4.173, "gap_ev": {"r2scan": 2.825, "hse06": 3.87, "dielectric_dependent_pbe0": 4.518, "dielectric_dependent_pbe0_with_vibrations": 4.391}, "cations": {"Hf": {"anions_around": 6.824, "median_bond_angstrom": 2.137}, "Sn": {"anions_around": 5.882, "median_bond_angstrom": 2.065}}, "largest_force_left_ev_angstrom": 0.051, "structure_from_learned_potential": {"lattice_angstrom": [[11.025, 0.0, 0.0], [0.0, 11.025, 0.0], [0.0, 0.0, 11.025]], "sites_fractional": [["Hf", 0.91, 0.0738, 0.4976], ["O", 0.5658, 0.2399, 0.5548], ["Sn", 0.6477, 0.1233, 0.945], ["O", 0.327, 0.1313, 0.0145], ["Sn", 0.3567, 0.7788, 0.8977], ["O", 0.1096, 0.4382, 0.3076], ["O", 0.4208, 0.9362, 0.8318], ["Sn", 0.3718, 0.6765, 0.5168], ["O", 0.0752, 0.2268, 0.1545], ["O", 0.5118, 0.4351, 0.7873], ["O", 0.3504, 0.0772, 0.6428], ["Hf", 0.506, 0.4003, 0.1007], ["O", 0.7467, 0.2203, 0.8243], ["O", 0.035, 0.6451, 0.8685], ["O", 0.7299, 0.7831, 0.68], ["Sn", 0.8585, 0.7343, 0.5554], ["Sn", 0.9927, 0.4597, 0.8206], ["Sn", 0.219, 0.941, 0.6308], ["Hf", 0.0892, 0.6274, 0.3288], ["Hf", 0.4908, 0.9325, 0.4236], ["O", 0.2542, 0.2706, 0.8344], ["O", 0.2097, 0.7679, 0.5514], ["O", 0.8722, 0.8918, 0.4463], ["O", 0.1903, 0.7802, 0.2964], ["O", 0.8398, 0.4621, 0.909], ["O", 0.3662, 0.3364, 0.6321], ["O", 0.214, 0.5858, 0.1695], ["O", 0.6405, 0.9157, 0.3179], ["O", 0.3576, 0.4036, 0.9873], ["Hf", 0.8545, 0.3831, 0.5766], ["O", 0.9601, 0.2768, 0.4605], ["Sn", 0.1777, 0.959, 0.2991], ["Sn", 0.6273, 0.2824, 0.3696], ["Hf", 0.3751, 0.2024, 0.513], ["O", 0.4462, 0.8291, 0.5847], ["O", 0.382, 0.5654, 0.6563], ["O", 0.8494, 0.9469, 0.1831], ["Hf", 0.3458, 0.7229, 0.1974], ["Hf", 0.6724, 0.1302, 0.675], ["O", 0.9196, 0.5404, 0.6571], ["Hf", 0.528, 0.4341, 0.6023], ["O", 0.1784, 0.0357, 0.7921], ["O", 0.5974, 0.2931, 0.9898], ["Hf", 0.2078, 0.2868, 0.0192], ["O", 0.6428, 0.4231, 0.2358], ["O", 0.4365, 0.764, 0.3577], ["O", 0.5337, 0.7296, 0.8388], ["O", 0.3034, 0.6038, 0.892], ["Sn", 0.8387, 0.8727, 0.8096], ["Sn", 0.3054, 0.4256, 0.3174], ["O", 0.9511, 0.6918, 0.2412], ["O", 0.5659, 0.0256, 0.0784], ["O", 0.2784, 0.9858, 0.453], ["O", 0.7818, 0.7769, 0.9528], ["O", 0.1045, 0.9778, 0.1383], ["Sn", 0.4205, 0.1109, 0.1704], ["O", 0.0418, 0.0747, 0.3569], ["O", 0.9664, 0.7983, 0.6925], ["O", 0.0579, 0.186, 0.9405], ["Sn", 0.3464, 0.11, 0.8269], ["Hf", 0.3271, 0.4422, 0.7949], ["O", 0.2654, 0.5726, 0.4127], ["O", 0.0651, 0.0537, 0.5974], ["O", 0.2397, 0.2631, 0.4051], ["O", 0.7565, 0.6794, 0.4145], ["O", 0.5348, 0.5856, 0.4896], ["O", 0.1525, 0.4972, 0.7234], ["O", 0.5649, 0.2199, 0.2014], ["Sn", 0.5636, 0.8653, 0.7198], ["O", 0.7934, 0.1325, 0.0642], ["Hf", 0.6222, 0.5739, 0.3297], ["Hf", 0.6815, 0.4005, 0.8633], ["O", 0.8542, 0.0286, 0.6813], ["Hf", 0.0116, 0.1203, 0.7731], ["O", 0.523, 0.1542, 0.8054], ["Hf", 0.9778, 0.0741, 0.0656], ["O", 0.4427, 0.5498, 0.2262], ["O", 0.4662, 0.7596, 0.0618], ["O", 0.1065, 0.4375, 0.9724], ["Sn", 0.8114, 0.7994, 0.2807], ["O", 0.6042, 0.5239, 0.9993], ["O", 0.3355, 0.2993, 0.1826], ["Sn", 0.6309, 0.7018, 0.007], ["O", 0.7937, 0.206, 0.5699], ["O", 0.7139, 0.4273, 0.4509], ["O", 0.6813, 0.6945, 0.1912], ["O", 0.9695, 0.301, 0.7225], ["O", 0.9432, 0.9918, 0.8997], ["O", 0.7034, 0.4143, 0.6794], ["O", 0.4727, 0.1099, 0.3748], ["Hf", 0.7049, 0.054, 0.2089], ["O", 0.2206, 0.7984, 0.7673], ["O", 0.3545, 0.9537, 0.2296], ["Hf", 0.1067, 0.6715, 0.6823], ["O", 0.6777, 0.9773, 0.8232], ["O", 0.458, 0.3664, 0.4095], ["O", 0.7593, 0.1551, 0.3472], ["Sn", 0.0741, 0.2594, 0.3293], ["O", 0.0161, 0.6597, 0.4933], ["O", 0.6004, 0.988, 0.5784], ["Sn", 0.1556, 0.6159, 0.9992], ["O", 0.2378, 0.7788, 0.0399]]}, "structure_after_r2scan": {"lattice_angstrom": [[10.786, 0.34, -0.24], [0.34, 10.981, -0.022], [-0.24, -0.022, 11.173]], "sites_fractional": [["Hf", 0.9046, 0.0429, 0.4902], ["O", 0.5681, 0.2262, 0.5441], ["Sn", 0.6561, 0.1129, 0.946], ["O", 0.331, 0.1363, 0.011], ["Sn", 0.3605, 0.7864, 0.9025], ["O", 0.1129, 0.4485, 0.297], ["O", 0.4304, 0.944, 0.8397], ["Sn", 0.3676, 0.687, 0.5156], ["O", 0.0717, 0.2402, 0.1492], ["O", 0.5128, 0.4601, 0.7732], ["O", 0.3504, 0.0881, 0.6441], ["Hf", 0.5104, 0.3991, 0.1004], ["O", 0.7715, 0.1998, 0.8386], ["O", 0.0215, 0.6634, 0.866], ["O", 0.7365, 0.7736, 0.6913], ["Sn", 0.8627, 0.7087, 0.5687], ["Sn", 0.9803, 0.4752, 0.8154], ["Sn", 0.2247, 0.9539, 0.6289], ["Hf", 0.091, 0.6339, 0.3413], ["Hf", 0.4958, 0.9314, 0.4271], ["O", 0.2566, 0.2818, 0.8326], ["O", 0.2025, 0.7913, 0.5443], ["O", 0.8729, 0.8659, 0.4543], ["O", 0.1858, 0.79, 0.2968], ["O", 0.8272, 0.4715, 0.8999], ["O", 0.3678, 0.3431, 0.6255], ["O", 0.2128, 0.5968, 0.1661], ["O", 0.6402, 0.9104, 0.3199], ["O", 0.3586, 0.414, 0.981], ["Hf", 0.8531, 0.3727, 0.5752], ["O", 0.9432, 0.3387, 0.4314], ["Sn", 0.1797, 0.9697, 0.3034], ["Sn", 0.6255, 0.2711, 0.3668], ["Hf", 0.3728, 0.2008, 0.5066], ["O", 0.4492, 0.8323, 0.5876], ["O", 0.3175, 0.5931, 0.6532], ["O", 0.8534, 0.9218, 0.2008], ["Hf", 0.3443, 0.7281, 0.1976], ["Hf", 0.6876, 0.132, 0.6778], ["O", 0.8753, 0.5397, 0.655], ["Hf", 0.5348, 0.4161, 0.5954], ["O", 0.1795, 0.052, 0.7863], ["O", 0.6065, 0.2881, 0.9909], ["Hf", 0.2059, 0.2984, 0.0138], ["O", 0.6461, 0.4155, 0.2459], ["O", 0.4473, 0.759, 0.3614], ["O", 0.5361, 0.7287, 0.8427], ["O", 0.2804, 0.6182, 0.8753], ["Sn", 0.857, 0.8547, 0.8183], ["Sn", 0.3024, 0.4279, 0.3059], ["O", 0.9419, 0.6736, 0.2472], ["O", 0.5727, 0.0185, 0.0759], ["O", 0.2888, 0.9996, 0.4525], ["O", 0.7858, 0.7729, 0.9631], ["O", 0.115, 0.9927, 0.1403], ["Sn", 0.4236, 0.1051, 0.1685], ["O", 0.0325, 0.0865, 0.3583], ["O", 0.9772, 0.7935, 0.6885], ["O", 0.0575, 0.1956, 0.9331], ["Sn", 0.3515, 0.1181, 0.8255], ["Hf", 0.3238, 0.4479, 0.7886], ["O", 0.2773, 0.5803, 0.4005], ["O", 0.0612, 0.0551, 0.5928], ["O", 0.2346, 0.262, 0.3942], ["O", 0.7489, 0.6655, 0.4262], ["O", 0.5253, 0.5782, 0.5069], ["O", 0.1357, 0.4935, 0.7277], ["O", 0.5673, 0.2141, 0.198], ["Sn", 0.5702, 0.8653, 0.7263], ["O", 0.8012, 0.1208, 0.0752], ["Hf", 0.6108, 0.5677, 0.3408], ["Hf", 0.6767, 0.3908, 0.863], ["O", 0.8555, 0.0142, 0.681], ["Hf", 0.9998, 0.1227, 0.7678], ["O", 0.5318, 0.1638, 0.8035], ["Hf", 0.9879, 0.0883, 0.0535], ["O", 0.4433, 0.549, 0.2238], ["O", 0.4668, 0.7562, 0.0632], ["O", 0.0972, 0.4514, 0.972], ["Sn", 0.7998, 0.7811, 0.2927], ["O", 0.6032, 0.5173, 0.0013], ["O", 0.3345, 0.3038, 0.1736], ["Sn", 0.6386, 0.6931, 0.0119], ["O", 0.8154, 0.1913, 0.5641], ["O", 0.6897, 0.4169, 0.4658], ["O", 0.6742, 0.6787, 0.1988], ["O", 0.9685, 0.3076, 0.7215], ["O", 0.9551, 0.9871, 0.8996], ["O", 0.6982, 0.3548, 0.6853], ["O", 0.4737, 0.1093, 0.3676], ["Hf", 0.7139, 0.04, 0.2102], ["O", 0.2349, 0.8202, 0.7639], ["O", 0.3599, 0.9508, 0.2321], ["Hf", 0.1425, 0.6776, 0.6917], ["O", 0.6891, 0.972, 0.8259], ["O", 0.4529, 0.3616, 0.4048], ["O", 0.7652, 0.1387, 0.3522], ["Sn", 0.0612, 0.274, 0.3217], ["O", 0.031, 0.64, 0.5084], ["O", 0.6024, 0.9884, 0.5846], ["Sn", 0.1469, 0.6287, 0.9995], ["O", 0.2352, 0.7867, 0.0362]]}, "run_times": ["r²SCAN and HSE06 on the channel's crystal in our DFT code (4 atoms): 11 s on 16 vCPUs (Intel Xeon).", "melt, quench and vibrations of the glass with PET-MAD, 6 runs (102 atoms): 1,471 to 1,591 s each on 4 vCPUs (AMD EPYC).", "r²SCAN relaxation of the glass in our DFT code, 6 runs (102 atoms): 178 to 935 s each on 16 vCPUs (AMD EPYC, Intel Xeon).", "levels of the glass in our DFT code, once with HSE06 and twice with dielectric-dependent PBE0, 6 runs (102 atoms): 383 to 2,407 s each on 16 vCPUs (AMD EPYC, Intel Xeon).", "melt and quench of the insulator on the channel with PET-MAD, 10 runs (285 atoms): 1,257 to 2,180 s each on 16 vCPUs (AMD EPYC).", "r²SCAN relaxation of the stack in our DFT code, 10 runs (375 atoms): 506 to 1,375 s each on 16 vCPUs (AMD EPYC, Intel Xeon)."]}